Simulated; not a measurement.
{"material": "amorphous SiO₂/largely crystalline HfO₂ with an oxide layer of 75% Ti and 25% Ho", "family": "dipole layers between amorphous silica and largely crystalline hafnia", "design": {"dopant": "Ho", "codopant": "Ti", "share": 75}, "added_cations_1e14_per_cm2": {"Ho": 1.81, "Ti": 5.44}, "method": "Learned potentials made this structure. NEP89 quenched the two films, and PET-MAD relaxed them, and then, with every mass set to 25 u, melted the middle of the stack at 5000 K, held it at 3200 K for 4.5 ps, cooled it to 1400 K in 9 ps and then to 100 K, and relaxed it. r²SCAN in our DFT code at 500 eV (PAW, Γ point, dipole correction) then relaxed it for up to 12 steps, towards 0.12 eV/Å. Atoms tagged 0 stayed where the potentials put them, and those tagged 2 moved as one body. The undoped stacks' and crystalline oxides' values were calculated beforehand in our DFT code, with the same PAW files. A threshold shift is the vacuum step of a blank, which is the same stack with a layer of HfO₂, less this stack's. The learned potential is poor for open 4f shells, so it melted Y in place of Ho, and only the DFT relaxation tells the two apart. There Ho is trivalent, with its 4f electrons held in the core, so their levels are left out of the gap.", "check_against_measurements": "This method missed its check: for six elements, differences between mean shifts were 0.32 V off, where 0.25 was allowed and predicting no change gives 0.44. That supports a large change's direction, and not its size. The other quantities are unchecked. No measured shift was compared for Ho. Measured with Ti alone, in other stacks: about +0.25 V for 1 nm of its oxide (Maeng et al., Applied Physics Letters 96, 082905, 2010).", "limits": "There is no silicon channel, gate metal or fixed charge, and the layer was put at the interface by hand. The potentials have no explicit long-range electrostatics. PET-MAD's energies favour large dipoles more than r²SCAN's do, so it probably exaggerates differences between layers. The slab's free faces can set its gap. The melt's height is fixed by an assumed volume for each oxide, which the added thickness mostly repeats.", "note": "This is one small glass. Its step scatters from glass to glass by 0.6 to 1.2 V, depending on the layer, so only the mean of many is a prediction. A state's shares are as our DFT code divides it among the atoms, and another division would give other shares.", "caution": "Some of these results are doubtful; see the notes after them.", "zero_of_the_shifts": "The blank only adds HfO₂ to HfO₂, which should shift nothing, yet its vacuum step lies 0.26 ± 0.05 V from that of the stack with no layer, for an unknown cause. So the zero of these shifts is unsure by about that much, and those from the blank were mostly more negative than the measured ones. This layer's mean shift is negative from the blank and positive from the stack with no layer, so the calculation doesn't show which way it moves a threshold.", "threshold_shift_of_all_cells_V": {"mean": -0.212, "standard_error": 0.063, "cells": 127, "mean_from_the_stack_with_no_layer": 0.057}, "r2SCAN": {"vacuum_step_hafnia_less_silica_eV": -1.446, "slab_gap_eV": 3.316, "highest_filled_state_shares": {"Si": 0.01, "O": 0.95, "Hf": 0.03, "Ti": 0.01, "Ho": 0.0}, "lowest_empty_state_shares": {"Si": 0.0, "O": 0.21, "Hf": 0.05, "Ti": 0.74, "Ho": 0.0}, "threshold_shift_V": -0.576, "largest_force_left_eV_per_angstrom": 0.097, "dopants": {"Ho": {"effective_coordination_number": 5.88, "oxygen_bond_angstrom": 2.297, "share_of_its_oxygens_on_Si": 0.27, "share_of_its_oxygens_on_Hf": 0.55}, "Ti": {"effective_coordination_number": 4.21, "oxygen_bond_angstrom": 1.859, "share_of_its_oxygens_on_Si": 0.31, "share_of_its_oxygens_on_Hf": 0.69}}, "Si_O_Si_bridges": 41, "oxygens_on_one_Si": 14, "O_O_bonds": 0}, "structure_from_the_learned_potentials": {"cell_angstrom": [10.5, 10.5, 29.0], "elements": "Si O O Si O O Si O O O O O O O O O O O Si Si O Si O O O O Si Si O O Si O O Si Si O Si O Si Si O O O O Si Si O O O O O O O Si Si O O O Si Si Si O O Si O O O Si O O O Si O Hf Hf O Hf O O O Hf O O Hf O O O O O O Hf Hf Hf O O O O Hf O Hf Hf O O Hf Hf O O Hf O Hf Hf O Hf O Hf O Hf O O O O O Hf O O Hf O O O Hf O O O O O O O O O O O Hf O Hf O Ti Ti O O O O O O O Ti O O O O O Ho Ho O O Ti Ti Ti", "tags": "11011001011100100110111101100100010001010000011110010010001101101000101011122212211221222112121122221112122112222112111122112212112121122122111211111111111111111111111", "positions_angstrom": [[3.946, 10.115, 13.68], [3.45, 6.574, 9.955], [6.627, 9.704, 5.498], [0.242, 2.85, 12.269], [10.13, 4.204, 12.807], [6.718, 4.893, 7.692], [4.509, 2.993, 8.405], [5.873, 2.964, 9.295], [7.6, 8.615, 7.79], [1.598, 2.51, 13.163], [9.751, 6.629, 10.862], [6.639, 9.664, 10.64], [5.556, 5.339, 5.355], [1.045, 4.351, 6.016], [3.954, 9.968, 10.047], [8.348, 3.036, 8.355], [1.243, 9.675, 5.629], [7.733, 4.732, 10.204], [3.051, 6.081, 11.445], [0.204, 8.68, 6.405], [4.664, 3.914, 13.531], [6.627, 10.112, 12.232], [2.847, 10.147, 12.453], [0.782, 8.895, 10.596], [4.457, 6.346, 7.474], [6.601, 1.229, 12.629], [4.444, 5.576, 13.858], [7.862, 9.688, 6.575], [9.864, 2.401, 6.318], [2.862, 4.444, 11.591], [4.021, 10.445, 8.515], [7.293, 3.114, 5.907], [2.915, 6.08, 5.382], [0.798, 2.016, 9.574], [3.371, 5.82, 8.537], [4.822, 3.277, 6.826], [7.117, 3.914, 8.936], [0.378, 3.074, 10.695], [1.555, 5.878, 6.271], [8.204, 6.093, 11.009], [3.652, 4.265, 8.955], [3.831, 10.454, 5.394], [1.917, 5.953, 7.852], [3.85, 1.557, 8.604], [6.113, 4.17, 6.353], [3.167, 0.451, 11.087], [7.327, 7.234, 10.184], [1.698, 6.8, 11.872], [4.041, 1.784, 11.5], [1.891, 1.73, 6.247], [5.171, 9.845, 7.533], [1.935, 1.14, 10.339], [8.015, 0.734, 7.063], [0.844, 2.901, 6.752], [0.326, 7.644, 11.608], [9.223, 9.119, 5.897], [2.683, 10.059, 7.679], [0.941, 3.118, 8.365], [10.436, 9.628, 9.413], [7.531, 8.708, 9.543], [2.395, 0.167, 6.192], [4.306, 6.366, 12.45], [10.286, 8.142, 13.021], [8.362, 2.306, 6.884], [10.403, 0.747, 9.12], [4.749, 7.971, 5.476], [0.517, 7.113, 6.014], [4.431, 6.442, 5.86], [8.943, 9.341, 9.882], [0.293, 8.938, 8.012], [9.752, 1.571, 12.374], [5.069, 9.499, 5.934], [8.226, 8.899, 16.543], [6.121, 2.261, 19.448], [5.807, 2.237, 14.502], [3.64, 9.17, 21.826], [4.758, 7.421, 22.115], [6.122, 0.418, 23.587], [5.45, 9.701, 17.83], [3.639, 5.675, 21.826], [4.755, 0.42, 22.112], [7.319, 1.157, 18.252], [7.357, 3.885, 19.036], [7.421, 9.164, 23.215], [3.64, 2.172, 21.824], [2.145, 7.413, 19.819], [8.89, 5.667, 21.826], [6.167, 2.164, 21.628], [8.565, 0.414, 23.637], [7.748, 2.991, 13.995], [6.275, 5.29, 16.432], [2.172, 9.168, 23.219], [1.142, 5.78, 19.47], [3.316, 3.922, 23.638], [10.166, 5.893, 17.91], [5.009, 3.938, 20.076], [8.565, 3.913, 23.636], [4.755, 3.923, 22.112], [8.57, 7.416, 23.643], [7.418, 2.164, 23.213], [3.61, 0.453, 18.398], [1.977, 1.495, 17.728], [6.579, 0.705, 15.531], [2.17, 2.17, 23.214], [8.772, 4.681, 14.084], [0.874, 3.921, 23.588], [8.892, 9.164, 21.826], [1.206, 9.137, 19.521], [2.308, 5.679, 17.737], [10.009, 7.416, 22.118], [10.005, 3.916, 22.113], [0.921, 9.159, 21.635], [7.42, 5.665, 23.215], [2.52, 3.613, 16.329], [9.038, 7.758, 18.21], [3.322, 7.423, 23.645], [0.839, 2.027, 19.409], [4.08, 1.205, 14.162], [7.959, 5.826, 12.614], [7.67, 8.932, 19.19], [6.168, 9.162, 21.631], [6.128, 7.416, 23.589], [1.543, 5.525, 15.892], [2.194, 3.797, 19.357], [6.124, 3.919, 23.587], [2.17, 5.671, 23.218], [10.311, 0.404, 19.976], [0.917, 2.164, 21.63], [4.86, 5.237, 17.898], [9.09, 4.184, 18.016], [6.168, 5.666, 21.63], [0.109, 8.878, 17.848], [0.918, 5.664, 21.633], [10.15, 3.958, 19.878], [2.386, 0.359, 19.919], [3.316, 0.422, 23.637], [8.889, 2.163, 21.823], [5.312, 9.525, 12.992], [0.878, 7.415, 23.594], [0.874, 0.42, 23.588], [5.134, 0.388, 19.99], [6.055, 5.588, 19.517], [5.245, 7.452, 19.927], [10.006, 0.415, 22.113], [10.132, 2.553, 17.689], [8.438, 1.186, 13.509], [7.046, 10.33, 17.039], [8.03, 9.832, 13.095], [10.063, 7.43, 19.985], [3.053, 5.694, 14.644], [1.001, 7.506, 15.63], [3.512, 9.159, 14.905], [0.053, 4.32, 15.354], [5.7, 6.08, 14.736], [2.083, 8.938, 16.068], [7.35, 6.312, 18.099], [4.536, 2.294, 18.176], [2.706, 9.251, 17.79], [9.402, 0.891, 14.981], [5.728, 3.486, 16.002], [9.742, 9.139, 14.788], [0.84, 2.04, 15.867], [8.187, 4.802, 16.127], [1.115, 10.275, 15.47], [6.0, 9.111, 19.618], [3.295, 3.012, 12.568], [3.326, 3.936, 17.912]]}, "structure_after_r2SCAN": {"cell_angstrom": [10.5, 10.5, 29.0], "elements": "Si O O Si O O Si O O O O O O O O O O O Si Si O Si O O O O Si Si O O Si O O Si Si O Si O Si Si O O O O Si Si O O O O O O O Si Si O O O Si Si Si O O Si O O O Si O O O Si O Hf Hf O Hf O O O Hf O O Hf O O O O O O Hf Hf Hf O O O O Hf O Hf Hf O O Hf Hf O O Hf O Hf Hf O Hf O Hf O Hf O O O O O Hf O O Hf O O O Hf O O O O O O O O O O O Hf O Hf O Ti Ti O O O O O O O Ti O O O O O Ho Ho O O Ti Ti Ti", "tags": "11011001011100100110111101100100010001010000011110010010001101101000101011122212211221222112121122221112122112222112111122112212112121122122111211111111111111111111111", "positions_angstrom": [[3.838, 10.197, 13.598], [3.363, 6.652, 9.902], [6.627, 9.704, 5.498], [0.068, 2.914, 12.198], [9.885, 4.275, 12.607], [6.718, 4.893, 7.692], [4.509, 2.993, 8.405], [5.875, 2.96, 9.289], [7.6, 8.615, 7.79], [1.391, 2.628, 13.166], [9.648, 6.705, 10.778], [6.564, 9.726, 10.548], [5.556, 5.339, 5.355], [1.045, 4.351, 6.016], [3.931, 9.993, 10.053], [8.348, 3.036, 8.355], [1.243, 9.675, 5.629], [7.702, 4.761, 10.189], [2.89, 6.186, 11.37], [0.204, 8.68, 6.405], [4.458, 4.025, 13.414], [6.502, 10.198, 12.126], [2.723, 10.209, 12.397], [0.704, 8.971, 10.582], [4.457, 6.346, 7.474], [6.448, 1.32, 12.473], [4.258, 5.689, 13.731], [7.862, 9.688, 6.575], [9.864, 2.401, 6.318], [2.669, 4.553, 11.513], [4.021, 10.445, 8.515], [7.293, 3.114, 5.907], [2.915, 6.08, 5.382], [0.719, 1.997, 9.522], [3.371, 5.82, 8.537], [4.822, 3.277, 6.826], [7.117, 3.914, 8.936], [0.377, 3.065, 10.651], [1.555, 5.878, 6.271], [8.108, 6.17, 10.936], [3.652, 4.265, 8.955], [3.831, 10.454, 5.394], [1.917, 5.953, 7.852], [3.85, 1.557, 8.604], [6.113, 4.17, 6.353], [3.074, 0.483, 11.028], [7.208, 7.271, 10.111], [1.549, 6.887, 11.837], [3.842, 1.889, 11.43], [1.891, 1.73, 6.247], [5.171, 9.845, 7.533], [1.832, 1.053, 10.221], [8.015, 0.734, 7.063], [0.844, 2.901, 6.752], [0.183, 7.728, 11.558], [9.223, 9.119, 5.897], [2.683, 10.059, 7.679], [0.941, 3.118, 8.365], [10.362, 9.661, 9.378], [7.465, 8.745, 9.502], [2.395, 0.167, 6.192], [4.157, 6.479, 12.336], [10.075, 8.215, 12.941], [8.362, 2.306, 6.884], [10.271, 0.775, 9.051], [4.749, 7.971, 5.476], [0.517, 7.113, 6.014], [4.431, 6.442, 5.86], [8.881, 9.353, 9.868], [0.293, 8.938, 8.012], [9.597, 1.625, 12.282], [5.069, 9.499, 5.934], [7.932, 9.012, 16.283], [5.794, 2.448, 19.174], [5.643, 2.378, 14.32], [3.275, 9.376, 21.549], [4.392, 7.628, 21.838], [5.758, 0.625, 23.31], [5.134, 9.891, 17.556], [3.274, 5.881, 21.55], [4.39, 0.627, 21.835], [7.009, 1.329, 18.027], [7.004, 4.082, 18.737], [7.056, 9.37, 22.939], [3.275, 2.379, 21.548], [1.784, 7.622, 19.582], [8.526, 5.874, 21.55], [5.802, 2.371, 21.352], [8.2, 0.621, 23.361], [7.58, 3.097, 13.847], [6.055, 5.414, 16.25], [1.807, 9.375, 22.943], [0.812, 5.984, 19.224], [2.951, 4.129, 23.362], [9.866, 6.063, 17.66], [4.65, 4.14, 19.789], [8.2, 4.119, 23.36], [4.39, 4.13, 21.836], [8.205, 7.623, 23.367], [7.052, 2.37, 22.936], [3.287, 0.629, 18.151], [1.656, 1.626, 17.469], [6.44, 0.832, 15.308], [1.805, 2.377, 22.938], [8.587, 4.803, 13.935], [0.509, 4.127, 23.312], [8.527, 9.37, 21.549], [0.853, 9.344, 19.24], [2.027, 5.872, 17.542], [9.644, 7.622, 21.841], [9.64, 4.122, 21.836], [0.556, 9.366, 21.359], [7.055, 5.871, 22.939], [2.272, 3.776, 16.163], [8.714, 7.915, 17.947], [2.956, 7.629, 23.369], [0.53, 2.2, 19.146], [3.939, 1.279, 14.083], [7.791, 5.99, 12.531], [7.339, 9.145, 18.893], [5.803, 9.369, 21.355], [5.763, 7.623, 23.312], [1.311, 5.675, 15.694], [1.854, 3.977, 19.144], [5.759, 4.125, 23.31], [1.804, 5.878, 22.942], [9.965, 0.604, 19.694], [0.552, 2.371, 21.354], [4.56, 5.437, 17.625], [8.807, 4.331, 17.8], [5.803, 5.872, 21.354], [-0.232, 9.064, 17.559], [0.553, 5.871, 21.356], [9.804, 4.153, 19.63], [2.056, 0.568, 19.673], [2.951, 0.628, 23.36], [8.524, 2.37, 21.546], [5.193, 9.616, 12.892], [0.513, 7.622, 23.317], [0.509, 0.627, 23.311], [4.793, 0.58, 19.719], [5.711, 5.793, 19.257], [4.896, 7.656, 19.65], [9.641, 0.621, 21.837], [9.868, 2.738, 17.426], [8.258, 1.293, 13.419], [6.788, 10.459, 16.841], [7.882, 9.942, 13.026], [9.707, 7.639, 19.72], [2.865, 5.83, 14.498], [0.779, 7.645, 15.433], [3.418, 9.222, 14.813], [-0.155, 4.462, 15.133], [5.525, 6.212, 14.569], [1.9, 9.051, 15.851], [7.037, 6.518, 17.88], [4.208, 2.467, 17.921], [2.393, 9.41, 17.599], [9.228, 1.026, 14.895], [5.588, 3.586, 15.844], [9.564, 9.28, 14.682], [0.61, 2.185, 15.641], [7.98, 4.991, 15.934], [0.975, 10.403, 15.226], [5.666, 9.304, 19.344], [3.078, 3.12, 12.484], [3.048, 4.139, 17.747]]}, "notes_on_the_results": {"known_limit": "Where our DFT code holds a lanthanide's 4f shell in the core, it uses pslibrary's PAW files with an added f projector. That projector was set by agreement with VASP, so a repeat in VASP isn't wholly independent. "}, "run_times": ["melt and quench of 2 cells with the learned potential PET-MAD, 64 runs (167 atoms): 1,998 to 6,622 s each on 4 vCPUs (AMD EPYC, Intel Xeon).", "r²SCAN relaxation in our DFT code, 128 runs (167 atoms): 124 to 1,223 s each on 16 vCPUs (AMD EPYC, Intel Xeon).", "HSE06 single point in our DFT code, 4 runs (167 atoms): 518 to 1,206 s each on 16 vCPUs (AMD EPYC, Intel Xeon)."]}